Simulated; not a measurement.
{"formula": "CsK4Cl5", "space_group": "Immm", "property": "spin–orbit splittings at the band edges", "method": {"name": "r²SCAN with spin–orbit coupling", "program": "dft", "known_error": "In our tests on 11 semiconductors with no atom heavier than tellurium, r²SCAN's split-off energies were typically 5% under the measured ones (in Carrier and Wei, arXiv:cond-mat/0403409), while its gaps are usually too narrow, and its spin splittings have had only one test against measurement (Sakano et al., arXiv:1205.3005)."}, "notes": ["The bands, and so the gap, were made self-consistent with spin–orbit coupling, with no atom moved.", "The crystal has an inversion, which with time reversal keeps every level twofold, so no band's spins are split.", "Coordinates of k are in the reciprocal axes of the conventional cell.", "The remaining notes are on the crystal's structure and ground state.", "The gap of a halide in r²SCAN+rVV10 is typically 25 to 35% too narrow, by our tests."], "structure": {"cell": {"a": 4.476, "b": 6.444, "c": 22.667}, "sites": [["Cs", "2a", 0, 0, 0], ["K", "4i", 0, 0, 0.2058], ["K", "4i", 0, 0, 0.3977], ["Cl", "2d", 0.5, 0, 0.5], ["Cl", "4j", 0.5, 0, 0.1124], ["Cl", "4j", 0.5, 0, 0.3022]], "relaxed_in": "r²SCAN+rVV10", "starting_structure": "a calculated one from the Alexandria database"}, "values": {"r²SCAN_gap_without_the_coupling_eV": 5.62, "r²SCAN_gap_with_the_coupling_eV": 5.6, "valence_top_at": "zone-boundary point k = (0.5, 0, 0.5)", "conduction_bottom_at": "Γ", "valence_spin_splitting_meV": 0, "valence_spin_splitting_coefficient_α_eV_Å": 0, "conduction_spin_splitting_meV": 0, "conduction_spin_splitting_coefficient_α_eV_Å": 0}, "ground_state": {"method": "r²SCAN+rVV10", "program": "dft", "energy_above_hull_meV_per_atom": 27, "magnetic_order": "none"}, "notes_on_the_results": {"notes": ["Without the coupling, neither edge is a threefold level that lies clear of the other bands, so no split-off energy is given."]}, "run_times": {"this_property": ["r²SCAN single point, 2 runs (10 atoms): 6 s (25 k-points) and 19 s (120 k-points) on 4 vCPUs (Intel Xeon).", "r²SCAN single point with band energies, 2 runs (10 atoms, 25 k-points): 11 s (bands at 9 k-points) and 20 s (bands at 52 k-points) on 4 vCPUs (Intel Xeon).", "r²SCAN+SOC single point with band energies (10 atoms, 25 k-points, with a search for the band edges over many further k-points): 15 s on 16 vCPUs (Intel Xeon).", "Together these used 7.7 vCPU-minutes."]}}